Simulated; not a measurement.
{"formula": "Sc2Ir", "space_group": "Fd-3m", "property": "electric field gradients and quadrupole couplings", "method": {"name": "r²SCAN", "program": "dft", "known_error": "These runs use's own PAW data, which differ from the ground state's."}, "notes": ["The gradients are for atoms at rest. Vzz is the tensor's principal value of largest size. A coupling is the size of eQVzz/h, for the isotope's tabulated quadrupole moment Q (Stone, IAEA, INDC(NDS)-0833, 2021). A site's number counts its element's sites in the structure's order.", "Spin–orbit coupling is left out, which can move the gradients at and beside Ir. In our tests it moved some heavy elements' by next to nothing, and Bi's in Bi₂Se₃ by over half.", "The remaining notes are on the crystal's structure and ground state.", "A real form can lie above another if it is made at high pressure or temperature. DFT can also misrank two forms, as r²SCAN puts rutile above anatase, and hcp Co above bcc."], "caution": "Some of these results are doubtful; see the notes after them.", "values": {"sites": {"Sc1": {"Vzz_1e21_V_per_m2": -0.4, "asymmetry": 0.0, "isotope": "45Sc", "quadrupole_coupling_size_MHz": 2.11, "highest_NQR_line_MHz": 0.452}, "Sc2": {"Vzz_1e21_V_per_m2": -5.14, "asymmetry": 0.31, "isotope": "45Sc", "quadrupole_coupling_size_MHz": 27.3, "highest_NQR_line_MHz": 5.8}, "Ir": {"Vzz_1e21_V_per_m2": 1.46, "asymmetry": 0.0, "Vzz_axis": "along ⟨111⟩", "isotope": "191Ir", "quadrupole_coupling_size_MHz": 28.9, "highest_NQR_line_MHz": 14.4}}}, "structure": {"origin_choice": 2, "cell": {"a": 12.273}, "sites": [["Sc", "16c", 0, 0, 0], ["Sc", "48f", 0.4367, 0.125, 0.125], ["Ir", "32e", 0.2156, 0.2156, 0.2156]], "relaxed_in": "r²SCAN", "starting_structure": "a calculated one from the Materials Project"}, "ground_state": {"method": "r²SCAN", "program": "dft", "energy_above_hull_meV_per_atom": 49, "magnetic_order": "none"}, "notes_on_the_results": {"notes": ["Among the atoms of Ir, Vzz lies along 4 different directions.", "By Löwdin's projections in the DFT code, Ir's d orbitals hold 8.18 electrons, and dxy + dx²−y² − (dxz + dyz)/2 − dz² is +0.04, with z along the axis of Vzz. These counts move charge from anions to cations, so they compare only between sites with like neighbours, and to about 0.03 electron. A positive imbalance makes Vzz more positive, but uneven p orbitals, which aren't counted, often outweigh it.", "The gradient at Ir is less sure than the known error says.", "At Sc1 and Sc2, a coarser mesh of k-points may change the gradient by up to a quarter, or by 0.04 × 10²¹ V/m² where it is small.", "The remaining notes are on the crystal's structure and ground state.", "Another structure of this formula, one built by analogy in space group I4/mcm, lies 23 meV per atom below the crystal."]}, "run_times": {"this_property": ["r²SCAN single point with electric field gradients (24 atoms, 432 k-points): 54 s on 4 vCPUs (Intel Xeon).", "r²SCAN single point with electric field gradients on a coarser k-mesh as a check (24 atoms, 6×6×6 k-mesh): 37 s on 4 vCPUs (Intel Xeon).", "r²SCAN single point (24 atoms, 6×6×6 k-mesh): 43 s on 4 vCPUs (AMD EPYC).", "Together these used 8.9 vCPU-minutes."]}}